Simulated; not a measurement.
{"formula": "CaMg2TcN4", "space_group": "Pmn2_1", "property": "altermagnetism and spin splitting", "method": {"name": "r²SCAN", "program": "dft", "known_error": "Its classing of a given order agreed with a second analysis for all 137 antiferromagnets in our tests, so it is as sure as the calculated order and structure."}, "notes": ["These values belong to the calculated collinear order, which may well not be the real one, and another order would have others.", "In the calculated order, spins are opposed in half of the Tc–Tc pairs at 4.96 Å and in all at 5.33 Å. The real crystal's pattern can be another.", "The remaining notes are on the crystal's structure and ground state.", "r²SCAN can choose the wrong magnetic order, or give one to a crystal that really has none."], "caution": "The crystal's structure or ground state is in some doubt; see the notes after the results.", "structure": {"cell": {"a": 7.171, "b": 5.821, "c": 5.328}, "sites": [["Ca", "2a", 0, 0.1689, 0], ["Mg", "4b", 0.247, 0.3278, 0.4827], ["Tc", "2a", 0, 0.814, 0.4727], ["N", "2a", 0, 0.1311, 0.5362], ["N", "2a", 0, 0.7861, 0.128], ["N", "4b", 0.2096, 0.6674, 0.5943]], "relaxed_in": "r²SCAN", "starting_structure": "a calculated one from the Alexandria database"}, "values": {"is_altermagnet": false, "largest_spin_moment_within_a_sphere_μB": 0.44, "best_other_order_less_best_altermagnet_meV_per_magnetic_atom": -20}, "ground_state": {"method": "r²SCAN", "program": "dft", "energy_above_hull_meV_per_atom": 0, "magnetic_order": "antiferromagnetic"}, "notes_on_the_results": {"notes": ["It isn't an altermagnet, since a translation takes one spin's atoms to the other's, which makes the two spins' bands the same at every k-point. Of the orders that were searched, the best altermagnet lies 20 meV per Tc higher. That compares the best order of each sort on the structure and k-points of the search's rougher runs, and so leaves out what each gains by relaxing.", "The remaining notes are on the crystal's structure and ground state.", "Calculated moments can open a gap as narrow as this crystal's in one that is really a metal, as r²SCAN's do in TaSe₂, though a real gap may also be wider."]}}